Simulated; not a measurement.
{"formula": "CrTe5", "space_group": "P2/m", "property": "one free layer's structure and bands, and the energy to peel it off the crystal", "method": {"name": "r²SCAN+rVV10", "program": "dft", "known_error": "Layers with moments or a Hubbard U are all but untested against measurement, and in our tests of r²SCAN+rVV10 on others its exfoliation energies lay within the wide scatter of measurements for three crystals and 35% under the one measurement for a fourth, and of gapless layers only graphene has been compared, whose work function it put 0.3 eV too low."}, "notes": ["Energies are for each Å² that the layer has in the crystal.", "The layer's values leave out spin–orbit coupling.", "The free layer keeps the order of spins that it has within the crystal, though the crystal as a whole is antiferromagnetic, and no other was tried.", "r²SCAN can give a metal moments that the real one lacks, so the layer's may be false, and so may the bands that it has with them.", "The crystal's spins or orbitals distort it. The bulk structure given here averages that out, but the layer keeps it, and its strain and contacts are counted from the distorted crystal.", "The shortest contact between the crystal's layers is Te–Te.", "The layer was relaxed with about 14 Å of vacuum between its images, keeping its symmetry, and wasn't tested for distortions or unstable vibrations. Its cell is converged to about 0.3% by its stress, with any steps made between relaxations in fixed cells.", "The space group and the ground state are the bulk crystal's, as are the sizes of the errors in the later notes, though their warnings about the method hold for the layer too.", "The remaining notes are on the crystal's structure and ground state.", "r²SCAN+rVV10 can give a metal moments that are too large, or that the real one lacks, and can choose the wrong order."], "caution": "Some of these results are doubtful; see the notes after them.", "values": {"exfoliation_energy_meV_per_Å2": 23.4, "exfoliation_energy_meV_per_atom": 116, "exfoliation_energy_without_relaxing_the_layer_meV_per_Å2": 28.9, "layer_band_gap_eV": 0.0, "layer_states_at_fermi_level_per_eV_per_atom": 0.38, "layer_work_function_eV": 5.27, "layer_magnetic_order": "ferromagnetic", "layer_net_moment_μB_per_formula_unit": 2.4, "layer_thickness_between_outermost_nuclei_Å": 3.44, "layer_strain_when_freed_percent": {"least": -4.0, "greatest": -3.8}, "layer_spacing_in_the_crystal_Å": 5.87, "shortest_contact_between_layers_Å": 3.25}, "structure": {"free_layer": {"layer_group_in_its_standard_setting": "p2/m11", "cell": {"a": 3.89, "b": 7.082, "gamma": 90.0}, "columns": ["element", "x", "y", "height_Å", "moment_within_its_sphere_μB"], "atoms": [["Cr", 0.0, 0.0, 0.0, 2.98], ["Te", 0.0, 0.2929, -1.719, -0.1], ["Te", 0.5, 0.8531, -1.626, -0.15], ["Te", 0.5, 0.5, 0.0, 0.04], ["Te", 0.5, 0.1469, 1.626, -0.15], ["Te", 0.0, 0.7071, 1.719, -0.1]], "relaxed_in": "r²SCAN+rVV10"}, "bulk_crystal": {"cell": {"a": 5.878, "b": 4.054, "c": 7.363, "beta": 93.38}, "sites": [["Cr", "1a", 0, 0, 0], ["Te", "1f", 0, 0.5, 0.5], ["Te", "2m", 0.2769, 0, 0.3084], ["Te", "2n", 0.2667, 0.5, 0.8703]], "relaxed_in": "r²SCAN+rVV10", "starting_structure": "a calculated one from the Alexandria database"}}, "ground_state": {"method": "r²SCAN+rVV10", "program": "dft", "energy_above_hull_meV_per_atom": 50, "magnetic_order": "antiferromagnetic"}, "notes_on_the_results": {"notes": ["The layer's energy falls unusually far as it relaxes. That may mean that its electrons have settled in another state than the crystal's, and then its values are false.", "The remaining notes are on the crystal's structure and ground state.", "In its magnetic order, a distortion shifts atoms by up to 0.01 Å, which is averaged out in the structure that is given."]}, "run_times": {"this_property": ["r²SCAN+rVV10 single point, 4 runs (24 atoms, 336 k-points, spin-polarised): 6 to 9 s each on one H100 GPU, summing to 30 s.", "r²SCAN+rVV10 single point (6 atoms, 112 k-points, spin-polarised, cell with vacuum): 1.8 min on 4 vCPUs (Intel Xeon Platinum 8124M).", "r²SCAN+rVV10 single point, 8 runs (24 atoms, 336 k-points, spin-polarised): 84 s to 7.7 min each on 16 vCPUs, summing to 27 min.", "r²SCAN+rVV10 relaxation in a fixed cell, 6 runs (6 atoms, 112 k-points, spin-polarised, cell with vacuum): from 43 s to 1.7 min (both of those: 5 steps) on 4 vCPUs (Intel Xeon), summing to 7.0 min.", "r²SCAN+rVV10 single point (6 atoms, 112 k-points, spin-polarised, cell with vacuum): 8 s on 16 vCPUs (AMD EPYC).", "r²SCAN+rVV10 single point with band energies, 4 runs (6 atoms, 112 k-points, spin-polarised, cell with vacuum): from 15 s (bands at 19 k-points) to 25 s (bands at 148 k-points) on 16 vCPUs (AMD EPYC), summing to 84 s.", "Together these used 8.3 vCPU-hours and 30 s of an H100."]}}